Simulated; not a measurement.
{"subject": "A step of wet etching: the Si–C bond of Si(OSiH₃)(OH)₂–CH₃, attacked in water by H₃PO₄, with 3 further water molecules", "context": "The cluster is a free molecule that stands for one site of a low-k organosilicate, with no lattice to hold it. The etchant is met in hot phosphoric acid. Clusters and etchants are crossed systematically, so this needn't be a workable etch, and one step's rate isn't a film's etch rate.", "cluster_smiles": "O[Si:1](O)(O[SiH3])[CH3:2]", "etchant_smiles": "[OH:3]P(O)(O)=O", "numbered_atoms": "1 is the centre, 2 leaves it, and 3 or an atom like it attacks. Protons on N, O, S and halogens are free to move, so the names are of the starting forms.", "total_charge": 0, "method": {"search": "A learned potential (OrbMol-v2), with a correction for the solvent that we fitted to DFT, searched at random for the complexes, intermediates and saddles, with protons passing directly or by way of the other molecules. It kept only paths on which the named etchant breaks the named bond, though a water may bind the centre too, and which leave the cluster's other bonds whole. So an attack by another of the molecules, on another bond or on a capping group may be faster. Most of that search ran on a quicker network that we taught to copy the potential, which then refined the lowest. All structures are closed shells, so no path by way of radicals, or of the solid's own electrons and holes, was searched.", "structures_and_vibrations": "B3LYP-D4 in PySCF, in a C-PCM continuum of water with SMD's radii (but at least 2 Å for metals), then converged the lowest candidates, followed each saddle downhill to both its ends by relaxations in short steps, and gave the vibrations, by differences of its forces. Its basis is def2-SVP on H to F, and def2-TZVP on heavier atoms without the main groups' f functions, with diffuse functions on N, chalcogens and halogens. Every structure, vibration and energy here is from DFT or beyond. ", "energies": "Final energies are single points by PySCF, in the def2-TZVPD basis with density fitting, in SMD's continuum of water at 25 °C, with SMD18's radii for Br and I and at least 2 Å for each metal. Elements past Kr have def2's scalar-relativistic core potentials, and there is no other relativity, no spin–orbit coupling and no counterpoise correction. The second continuum is C-PCM, with 1.2 times the van der Waals radii (1.32 Å for H, and at least 2.4 Å for metals) and no surface tensions. The values in a vacuum are on the same structures. There most ions with two or more negative charges don't bind their last electrons, which only the basis holds in. CCSD(T) is a composite estimate of its basis limit in a vacuum, with ωB97M-V's solvation energy added: Hartree–Fock in quadruple zeta, MP2's correlation extrapolated from triple and quadruple zeta (both by PySCF), and Psi4's DLPNO-CCSD(T) less its local MP2 in triple zeta, with its normal cut-offs, but for a tight one on pairs and looser ones on triples. The bases are jun-cc-pV(n+d)Z for H, B to F and Al to Cl, cc-pwCVnZ for the d block, and aug-cc-pwCVnZ less its highest diffuse shell for the heavier p block, with core potentials from Cu on. The d block's outer cores and the heavier p block's d shells are correlated, and other cores are frozen. On 14 small reactions of ours, the local approximation was 0.014 eV (0.6% of their mean size) from canonical CCSD(T) on average, and at most 0.04 eV (3%), and bound every complex a little too weakly.", "charges_and_bond_orders": "Charges, Wiberg's bond orders (both in intrinsic atomic orbitals) and frontier levels are ωB97M-V's in SMD. Atoms are numbered by their lines in that point's own structure, and angles are in degrees.", "free_energies": "A free energy adds to each method's energy the zero-point and thermal terms of a rigid rotor and harmonic oscillator, with Grimme's free-rotor entropy for soft modes, at 1 mol/L. Each state is the lowest arrangement that was found for it, with no symmetry number or entropy of conformers, so values are for one bond. Changes of conformer and of hydrogen bonds, the moves of protons away from an intermediate's centre or within the reactants' and products' complexes, and a metal's uptake of water are all taken to be fast.", "barriers_and_rates": "The barrier is the largest rise in free energy along the path, from the separate reactants, their complex, or any intermediate that is reached before that rise's top. B3LYP-D4, with estimated thermal terms, judges which minima off the path are so reached. But where such a minimum seemed deep enough to raise the barrier, and its way in lay within about 30 kJ/mol of that top, ωB97M-V at 25 °C settles it for all methods. Every method's barrier is along the path that is lowest by ωB97M-V, which needn't be its own lowest. Rates are Eyring's, with no tunnelling or recrossing. The continuum is that of pure water at 25 °C at every temperature, which is a rough stand-in for a hot or concentrated bath, and its own entropy is counted in the energy. Bringing molecules together costs a gas's entropy here, so a barrier from the separate reactants probably grows too fast with temperature, by roughly 15 kJ/mol in 100 K, and these rates give no reliable activation energy."}, "known_errors": "These calculations missed their check against measurements, in every method. On 31 measured rates of molecules in water, ωB97M-V's barriers are 13 kJ/mol (17%) off on average, which is over a hundredfold in rate. It orders 49 of 53 clearly different pairs of molecules' rates rightly, but its differences are about as far off as the measured ones are large. Against 19 etch rates of Si, Ge and their compounds, each taken as one site's barrier, it's 27 kJ/mol (30%) off, and orders only 16 of 21 clear pairs rightly, so it doesn't predict selectivities. Its 22 activation energies are 30 kJ/mol (51%) too low on average. No molecule tested an oxidation, fluoride's attack on Si, or any bond of Si or Ge but Si–O, and nothing tested HfO₂, ZrO₂, a low-k film or any III–V compound but AlN. In our own tests, three new searches in place of the one, with an earlier and less thorough way of following them up, moved 102 barriers by 4 kJ/mol (6%) on average, 13 of them by over 10, and by at most 26. Converging and vibrating the structures again in a triple-zeta basis on every atom moved 21 smaller cases' barriers by 1.2 kJ/mol (1.4%) on average, and by at most 4. The forces leave out the grid's response. Adding it, on a finer grid, moved 34 structures' free energies by 0.3 kJ/mol on average (0.4% of a typical barrier), and by at most 3.", "separate_reactants": {"about": "The zero of every level is the cluster alone at 1 mol/L, and the etchant together with its waters at 1 mol/L, each in the continuum.", "cluster": {"centre": "Si2", "centre's_charge": 1.86, "centre's_neighbours": [{"atoms": "Si2–C1", "group": "CH₃, which leaves", "length_ang": 1.839, "bond_order": 0.8, "charge": -0.94}, {"atoms": "Si2–O3", "group": "OH", "length_ang": 1.648, "bond_order": 0.75, "charge": -0.91, "hydrogen_bonds_accepted": 0, "angle_from_the_leaving_atom": 107}, {"atoms": "Si2–O4", "group": "OH", "length_ang": 1.653, "bond_order": 0.74, "charge": -0.92, "hydrogen_bonds_accepted": 0, "angle_from_the_leaving_atom": 114}, {"atoms": "Si2–O5", "group": "O(Si)", "length_ang": 1.635, "bond_order": 0.72, "charge": -1.02, "hydrogen_bonds_accepted": 0, "angle_from_the_leaving_atom": 112}], "highest_filled_eV": -10.98, "lowest_empty_eV": 0.73}, "etchant_with_its_waters": {"molecules": "H₃PO₄ + 3 H₂O", "highest_filled_eV": -11.023, "imaginary_modes_counted_as_real_per_cm": ["14i"]}}, "mechanism": "direct: no adduct of the new group was found to lie on the path", "lowest_path_found": [{"point": "the reactants' complex", "molecules": "Si₂CH₈O₃ + H₃PO₄ + 3 H₂O", "free_energy_at_25_C_kJ_per_mol": {"ωB97M-V": 15.4, "PBE0-D3(BJ)": 6.6, "r²SCAN-D4": 6.1, "LC-ωPBE-D3(BJ)": 13.6, "ωB97M-V in C-PCM": 12.5}, "energy_without_thermal_terms_by_ωB97M-V_kJ_per_mol": -54.8, "centre": "Si2", "centre's_charge": 1.83, "centre's_neighbours": [{"atoms": "Si2–C6", "group": "CH₃, which leaves", "length_ang": 1.839, "bond_order": 0.82, "charge": -0.94}, {"atoms": "Si2–O1", "group": "OH", "length_ang": 1.64, "bond_order": 0.78, "charge": -0.93, "hydrogen_bonds_accepted": 0, "angle_from_the_leaving_atom": 110}, {"atoms": "Si2–O3", "group": "OH", "length_ang": 1.655, "bond_order": 0.73, "charge": -0.9, "hydrogen_bonds_accepted": 1, "angle_from_the_leaving_atom": 109}, {"atoms": "Si2–O4", "group": "O(Si)", "length_ang": 1.642, "bond_order": 0.7, "charge": -1.02, "hydrogen_bonds_accepted": 0, "angle_from_the_leaving_atom": 112}]}, {"point": "saddle 1", "what": "Between the two ends of its descents, Si2–O11 forms, Si2–C6 breaks, H24 moves from O9 to O12, H26 moves from O12 to O13 and H28 moves from O13 to C6.", "unstable_mode_per_cm": "1359i", "that_mode_mostly_changes": ["O13–H28", "C6–H28"], "free_energy_at_25_C_kJ_per_mol": {"ωB97M-V": 180.4, "PBE0-D3(BJ)": 175.9, "r²SCAN-D4": 164.6, "LC-ωPBE-D3(BJ)": 179.0, "ωB97M-V in C-PCM": 182.8}, "energy_without_thermal_terms_by_ωB97M-V_kJ_per_mol": 117.7, "centre": "Si2", "centre's_charge": 1.82, "centre's_neighbours": [{"atoms": "Si2–C6", "group": "CH₃, which leaves", "length_ang": 2.125, "bond_order": 0.43, "charge": -0.92}, {"atoms": "Si2–O1", "group": "OH", "length_ang": 1.682, "bond_order": 0.69, "charge": -0.87, "hydrogen_bonds_accepted": 1, "angle_from_the_leaving_atom": 93}, {"atoms": "Si2–O3", "group": "OH", "length_ang": 1.666, "bond_order": 0.73, "charge": -0.9, "hydrogen_bonds_accepted": 0, "angle_from_the_leaving_atom": 89}, {"atoms": "Si2–O4", "group": "O(Si)", "length_ang": 1.649, "bond_order": 0.69, "charge": -1.02, "hydrogen_bonds_accepted": 0, "angle_from_the_leaving_atom": 88}, {"atoms": "Si2–O11", "group": "O(P)", "length_ang": 1.825, "bond_order": 0.48, "charge": -0.97, "hydrogen_bonds_accepted": 0, "angle_from_the_leaving_atom": 179}], "other_changing_bonds": [{"atoms": "C6–H28", "length_ang": 1.413, "bond_order": 0.37}, {"atoms": "O13–H28", "length_ang": 1.252, "bond_order": 0.4}]}, {"point": "the products' complex", "molecules": "Si₂H₇PO₇ + CH₄ + 3 H₂O", "free_energy_at_25_C_kJ_per_mol": {"ωB97M-V": -78.1, "PBE0-D3(BJ)": -76.0, "r²SCAN-D4": -83.3, "LC-ωPBE-D3(BJ)": -75.1, "ωB97M-V in C-PCM": -80.6}, "energy_without_thermal_terms_by_ωB97M-V_kJ_per_mol": -134.7, "centre": "Si2", "centre's_charge": 1.95, "centre's_neighbours": [{"atoms": "Si2–C6", "group": "CH₄, which leaves", "length_ang": 3.884, "bond_order": 0, "charge": -0.68}, {"atoms": "Si2–O1", "group": "OH", "length_ang": 1.619, "bond_order": 0.79, "charge": -0.92, "hydrogen_bonds_accepted": 0}, {"atoms": "Si2–O3", "group": "OH", "length_ang": 1.62, "bond_order": 0.8, "charge": -0.93, "hydrogen_bonds_accepted": 0}, {"atoms": "Si2–O4", "group": "O(Si)", "length_ang": 1.612, "bond_order": 0.74, "charge": -1.01, "hydrogen_bonds_accepted": 0}, {"atoms": "Si2–O7", "group": "O(P)", "length_ang": 1.665, "bond_order": 0.63, "charge": -0.98, "hydrogen_bonds_accepted": 0}], "imaginary_modes_counted_as_real_per_cm": ["7i"]}], "barrier": {"at_25_C_kJ_per_mol": {"ωB97M-V": 180.4, "PBE0-D3(BJ)": 175.9, "r²SCAN-D4": 164.6, "LC-ωPBE-D3(BJ)": 179.0, "ωB97M-V in C-PCM": 182.8}, "range_over_the_methods_kJ_per_mol": 18.2, "that_range_as_percent_of_ωB97M-V's_barrier": 10, "by_ωB97M-V_it_runs": "from the separate reactants to saddle 1", "its_parts_by_ωB97M-V_kJ_per_mol": {"energy_in_a_vacuum": 41.8, "the_continuum": 75.8, "zero_point_energy": 2.2, "thermal_enthalpy": -4.2, "minus_T_times_entropy": 64.7}, "the_same_rise_by_the_structures'_B3LYP-D4_kJ_per_mol": 197.2}, "rates": [{"celsius": 25, "barrier_by_ωB97M-V_kJ_per_mol": 180.4, "log10_of_the_rate_per_second_with_1_mol_per_L_of_etchant": {"ωB97M-V": -18.8, "PBE0-D3(BJ)": -18.0, "r²SCAN-D4": -16.0, "LC-ωPBE-D3(BJ)": -18.6, "ωB97M-V in C-PCM": -19.2}, "log10_of_the_dilute_rate_constant_from_the_separate_reactants_by_ωB97M-V_L_per_mol_s": -18.8}, {"celsius": 80, "barrier_by_ωB97M-V_kJ_per_mol": 192.2, "log10_of_the_rate_per_second_with_1_mol_per_L_of_etchant": {"ωB97M-V": -15.6, "PBE0-D3(BJ)": -14.9, "r²SCAN-D4": -13.2, "LC-ωPBE-D3(BJ)": -15.4, "ωB97M-V in C-PCM": -15.9}}, {"celsius": 160, "barrier_by_ωB97M-V_kJ_per_mol": 209.2, "log10_of_the_rate_per_second_with_1_mol_per_L_of_etchant": {"ωB97M-V": -12.3, "PBE0-D3(BJ)": -11.7, "r²SCAN-D4": -10.4, "LC-ωPBE-D3(BJ)": -12.1, "ωB97M-V in C-PCM": -12.6}}], "another_path": {"mechanism": "dissociative: the bond breaks before the new group binds", "points": ["the reactants' complex", {"point": "saddle 2", "what": "Between the two ends of its descents, Si2–C6 breaks, H16 moves from O3 to O11 and H30 moves from O14 to C6.", "unstable_mode_per_cm": "390i", "that_mode_mostly_changes": ["O14–H30", "C6–H30"], "free_energy_at_25_C_kJ_per_mol": {"ωB97M-V": 184.2, "PBE0-D3(BJ)": 169.9, "r²SCAN-D4": 159.7, "LC-ωPBE-D3(BJ)": 182.1, "ωB97M-V in C-PCM": 184.8}, "energy_without_thermal_terms_by_ωB97M-V_kJ_per_mol": 123.2, "centre": "Si2", "centre's_charge": 1.93, "centre's_neighbours": [{"atoms": "Si2–C6", "group": "CH₄, which leaves", "length_ang": 2.009, "bond_order": 0.42, "charge": -0.9}, {"atoms": "Si2–O1", "group": "OH", "length_ang": 1.607, "bond_order": 0.84, "charge": -0.92, "hydrogen_bonds_accepted": 0, "angle_from_the_leaving_atom": 112}, {"atoms": "Si2–O3", "group": "OH", "length_ang": 1.61, "bond_order": 0.81, "charge": -0.91, "hydrogen_bonds_accepted": 1, "angle_from_the_leaving_atom": 106}, {"atoms": "Si2–O4", "group": "O(Si)", "length_ang": 1.6, "bond_order": 0.78, "charge": -1.0, "hydrogen_bonds_accepted": 0, "angle_from_the_leaving_atom": 99}], "other_changing_bonds": [{"atoms": "O3–H16", "length_ang": 1.027, "bond_order": 0.64}, {"atoms": "C6–H30", "length_ang": 1.223, "bond_order": 0.59}, {"atoms": "O11–H16", "length_ang": 1.522, "bond_order": 0.19}, {"atoms": "O14–H30", "length_ang": 1.547, "bond_order": 0.18}]}, {"point": "intermediate 1", "what": "an intermediate with the bond broken and nothing in its place", "molecules": "Si₂H₄O₃ + H₃PO₄ + CH₄ + 3 H₂O", "free_energy_at_25_C_kJ_per_mol": {"ωB97M-V": 147.5, "PBE0-D3(BJ)": 142.8, "r²SCAN-D4": 134.4, "LC-ωPBE-D3(BJ)": 154.8, "ωB97M-V in C-PCM": 147.2}, "energy_without_thermal_terms_by_ωB97M-V_kJ_per_mol": 94.2, "centre": "Si2", "centre's_charge": 1.93, "centre's_neighbours": [{"atoms": "Si2–C6", "group": "CH₄, which leaves", "length_ang": 3.093, "bond_order": 0, "charge": -0.68}, {"atoms": "Si2–O1", "group": "OH", "length_ang": 1.586, "bond_order": 0.91, "charge": -0.89, "hydrogen_bonds_accepted": 0, "angle_from_the_leaving_atom": 95}, {"atoms": "Si2–O3", "group": "O", "length_ang": 1.536, "bond_order": 1.22, "charge": -1.02, "hydrogen_bonds_accepted": 1, "angle_from_the_leaving_atom": 95}, {"atoms": "Si2–O4", "group": "O(Si)", "length_ang": 1.582, "bond_order": 0.83, "charge": -0.99, "hydrogen_bonds_accepted": 0, "angle_from_the_leaving_atom": 84}], "imaginary_modes_counted_as_real_per_cm": ["24i"]}, {"point": "held point 1", "what": "No lower saddle was found for this part, in which Si2–O7 forms and H15 moves from O11 to O1. In its place this is the structure relaxed with Si2–O7 held apart, from which DFT falls to the bonded side when it's let go.", "force_left_on_that_bond_eV_per_ang": 0.03, "free_energy_at_25_C_kJ_per_mol": {"ωB97M-V": 153.6, "PBE0-D3(BJ)": 151.5, "r²SCAN-D4": 141.2, "LC-ωPBE-D3(BJ)": 160.7, "ωB97M-V in C-PCM": 148.9}, "energy_without_thermal_terms_by_ωB97M-V_kJ_per_mol": 103.6, "centre": "Si2", "centre's_charge": 1.93, "centre's_neighbours": [{"atoms": "Si2–C6", "group": "CH₄, which leaves", "length_ang": 3.776, "bond_order": 0, "charge": -0.68}, {"atoms": "Si2–O1", "group": "O", "length_ang": 1.534, "bond_order": 1.23, "charge": -1.03, "hydrogen_bonds_accepted": 1, "angle_from_the_leaving_atom": 82}, {"atoms": "Si2–O3", "group": "OH", "length_ang": 1.585, "bond_order": 0.91, "charge": -0.89, "hydrogen_bonds_accepted": 0, "angle_from_the_leaving_atom": 122}, {"atoms": "Si2–O4", "group": "O(Si)", "length_ang": 1.584, "bond_order": 0.83, "charge": -0.99, "hydrogen_bonds_accepted": 0, "angle_from_the_leaving_atom": 70}, {"atoms": "Si2–O7", "group": "O(P)", "length_ang": 3.369, "bond_order": 0, "charge": -1.04, "hydrogen_bonds_accepted": 1, "angle_from_the_leaving_atom": 57}], "other_imaginary_modes_counted_as_real_per_cm": ["71i"]}, "the products' complex"], "barrier_at_25_C_kJ_per_mol": {"ωB97M-V": 184.2, "PBE0-D3(BJ)": 169.9, "r²SCAN-D4": 159.7, "LC-ωPBE-D3(BJ)": 182.1, "ωB97M-V in C-PCM": 184.8}}, "net_reaction": {"about": "That bond's reaction with the neutral reagent, between separate molecules in the continuum with no explicit water, each at 1 mol/L but for water, which is pure. Against eight measured equilibria, ωB97M-V's net reactions are 28 kJ/mol (109%) too favourable for the four in which HF replaces a borate's OH, and 6 (47%) off on average for the rest.", "smiles": "C[Si](O)(O)O[SiH3] + O=P(O)(O)O >> C + O=P(O)(O)O[Si](O)(O)O[SiH3]", "free_energy_at_25_C_kJ_per_mol": {"ωB97M-V": -91.3, "PBE0-D3(BJ)": -86.6, "r²SCAN-D4": -93.6, "LC-ωPBE-D3(BJ)": -90.6, "CCSD(T)": -93.2, "ωB97M-V in C-PCM": -96.7}, "energy_without_thermal_terms_by_ωB97M-V_kJ_per_mol": -102.4}, "other_saddles_or_held_points": {"about": "These are the structures' own B3LYP-D4 energies, with no thermal terms, above the reactants' complex. None is on the paths above.", "list": [{"between": ["the reactants' complex", "an adduct"], "is_a_saddle": true, "energy_kJ_per_mol": 66.2, "changing_bonds_ang": ["Si–O 2.07"]}, {"between": ["the reactants' complex", "an adduct"], "is_a_saddle": true, "energy_kJ_per_mol": 88.4, "changing_bonds_ang": ["Si–O 2.26", "O–H 1.48", "O–H 1.05"]}, {"between": ["intermediate 1", "an intermediate with the bond broken and nothing in its place"], "is_a_saddle": true, "energy_kJ_per_mol": 154.4, "changing_bonds_ang": ["O–H 1.18", "O–H 1.23"]}, {"between": ["intermediate 1", "an intermediate with the bond whole"], "is_a_saddle": true, "energy_kJ_per_mol": 176.5, "changing_bonds_ang": ["O–H 1.16", "Si–C 2.47", "O–H 1.25"]}, {"between": ["the products' complex", "an adduct"], "is_a_saddle": true, "energy_kJ_per_mol": 189.2, "changing_bonds_ang": ["Si–C 2.17", "C–H 1.43", "O–H 1.56", "O–H 1.02", "O–H 1.23"]}]}, "starts_in_the_search": 8205, "series": ["Si–CH₃, with OH or OSiH₃ on the centre, in which what changes is the number of OSiH₃ groups on the centre", "Si(OSiH₃)(OH)₂–CH₃ with each etchant"], "structures_ang": {"the separate cluster": ["C -0.397 -0.706 -1.971", "Si 0.187 -0.639 -0.228", "O 1.637 -1.423 -0.179", "O -0.876 -1.294 0.856", "O 0.368 0.902 0.288", "Si 0.000 2.008 1.450", "H -0.552 -1.749 -2.290", "H -1.351 -0.166 -2.078", "H 0.341 -0.245 -2.646", "H 2.095 -1.509 0.671", "H -1.137 -2.221 0.750", "H 0.542 1.575 2.761", "H 0.614 3.298 1.059", "H -1.471 2.168 1.558"], "the reactants' complex": ["O 2.119 -1.547 -0.964", "Si 1.918 0.013 -0.496", "O 0.828 0.779 -1.478", "O 1.306 0.004 1.028", "Si 0.864 0.796 2.395", "C 3.522 0.908 -0.582", "O -2.645 1.714 -0.271", "P -2.532 0.161 -0.323", "O -4.027 -0.344 -0.491", "O -2.157 -0.304 1.112", "O -1.629 -0.343 -1.403", "O -0.502 3.047 -0.704", "O -1.149 -2.626 1.411", "O -0.336 -2.730 -1.175", "H 1.298 -2.086 -1.077", "H -0.070 0.361 -1.541", "H 0.152 -0.151 3.282", "H -0.014 1.948 2.079", "H 2.077 1.297 3.090", "H 4.268 0.433 0.074", "H 3.918 0.913 -1.610", "H 3.395 1.953 -0.256", "H -1.780 2.255 -0.422", "H -4.424 -0.168 -1.362", "H -0.571 -3.417 -1.817", "H 0.126 2.335 -0.979", "H -0.147 3.395 0.129", "H -1.749 -1.247 1.232", "H -0.789 -2.825 0.510", "H -0.890 -1.939 -1.390", "H -0.377 -2.588 1.998"], "saddle 1": ["O 1.014 -0.693 -0.687", "Si 0.478 -0.208 0.831", "O 0.678 1.298 1.515", "O -0.330 -1.355 1.697", "Si -1.866 -1.948 1.723", "C 2.263 -0.834 1.799", "O -2.901 1.094 -1.533", "P -1.353 1.061 -1.305", "O -0.798 2.443 -1.383", "O -0.787 0.105 -2.448", "O -1.069 0.335 0.029", "O 1.904 2.726 -1.195", "O 3.276 0.961 0.136", "O -4.104 -1.210 -1.675", "H 1.877 -1.125 -0.756", "H -0.030 1.926 1.308", "H -1.876 -3.061 2.702", "H -2.260 -2.480 0.394", "H -2.841 -0.917 2.150", "H 2.294 -1.892 1.499", "H 3.318 -0.572 2.010", "H 1.800 -0.738 2.790", "H -3.361 0.191 -1.585", "H 0.920 2.623 -1.269", "H 0.003 -0.373 -2.082", "H 2.699 1.631 -0.369", "H 2.226 2.768 -2.108", "H 2.664 0.177 0.896", "H 3.879 1.480 0.695", "H -4.125 -1.534 -2.591", "H -3.592 -1.877 -1.189"], "the products' complex": ["O 0.013 -1.601 -1.641", "Si 0.881 -0.267 -1.342", "O 2.461 -0.550 -1.558", "O 0.329 0.922 -2.280", "Si 0.033 2.522 -2.541", "C -2.757 0.815 -0.517", "O 0.631 0.219 0.231", "P 1.160 -0.037 1.691", "O 1.525 -1.564 1.767", "O -0.072 0.245 2.616", "O 2.317 0.808 2.058", "O 4.035 1.065 -0.112", "O -0.442 -2.938 0.703", "O -2.148 -1.315 2.131", "H -0.185 -2.200 -0.880", "H 3.105 0.064 -1.104", "H -0.123 3.222 -1.245", "H 1.168 3.108 -3.292", "H -1.209 2.639 -3.337", "H -2.010 1.398 0.038", "H -2.982 1.313 -1.471", "H -3.679 0.736 0.079", "H -2.359 -0.190 -0.715", "H 0.818 -2.197 1.422", "H -0.891 -0.319 2.447", "H 4.046 1.984 -0.421", "H 3.503 1.077 0.718", "H -1.195 -2.515 1.181", "H -0.542 -3.897 0.808", "H -2.862 -0.884 1.632", "H -2.569 -1.668 2.932"], "saddle 2": ["O 1.893 0.431 -1.212", "Si 1.529 -0.342 0.149", "O 0.146 -1.165 0.118", "O 2.791 -1.205 0.619", "Si 3.672 -2.213 1.590", "C 1.392 0.918 1.707", "O -0.239 1.207 -2.532", "P -1.372 0.222 -2.708", "O -1.595 0.081 -4.284", "O -2.750 0.859 -2.232", "O -1.169 -1.127 -2.065", "O -2.022 -0.949 1.835", "O -2.851 1.171 0.401", "O -0.344 2.225 0.019", "H 1.137 0.735 -1.802", "H -0.395 -1.184 -0.755", "H 5.043 -2.282 1.038", "H 3.693 -1.658 2.963", "H 3.045 -3.554 1.589", "H 0.840 1.700 2.269", "H 1.183 0.046 2.350", "H 2.440 1.246 1.727", "H -0.304 2.036 -0.949", "H -2.267 -0.574 -4.541", "H -1.258 1.947 0.270", "H -1.212 -1.115 1.302", "H -2.547 -1.760 1.755", "H -2.839 0.948 -1.236", "H -3.616 1.615 0.798", "H 0.637 1.374 0.860", "H -2.664 0.367 0.958"], "intermediate 1": ["O -0.972 -1.259 -1.539", "Si -0.418 0.155 -1.997", "O 0.777 0.901 -1.385", "O -1.181 0.655 -3.289", "Si -1.510 1.838 -4.423", "C -2.557 1.791 -0.475", "O 0.307 2.372 2.228", "P 0.733 0.961 2.119", "O -0.524 0.027 1.906", "O 1.496 0.501 3.408", "O 1.736 0.646 0.940", "O -0.088 -2.282 0.673", "O 2.571 -2.039 0.856", "O 2.283 -1.959 3.578", "H -0.622 -1.707 -0.701", "H 1.350 0.764 -0.012", "H -0.676 3.024 -4.132", "H -1.186 1.271 -5.748", "H -2.947 2.159 -4.314", "H -2.951 2.090 0.506", "H -1.516 2.142 -0.543", "H -3.153 2.242 -1.280", "H -2.620 0.693 -0.544", "H -0.358 -0.884 1.522", "H 1.777 -0.478 3.475", "H -0.468 -3.114 0.996", "H 0.901 -2.385 0.680", "H 2.513 -1.063 0.772", "H 3.269 -2.333 0.251", "H 2.470 -2.174 2.634", "H 1.563 -2.555 3.839"], "held point 1": ["O 1.200 0.068 -1.762", "Si -0.186 -0.449 -2.171", "O -0.826 -1.853 -1.810", "O -1.156 0.344 -3.141", "Si -1.496 1.678 -4.089", "C -1.318 2.770 -0.553", "O -0.568 -0.125 1.161", "P 0.861 -0.133 1.573", "O 1.473 -1.589 1.622", "O 1.076 0.465 2.998", "O 1.791 0.725 0.639", "O 3.493 0.689 3.889", "O -0.001 -3.264 0.202", "O -2.087 -2.359 1.566", "H 1.640 0.505 -0.345", "H -0.438 -2.450 -1.090", "H -1.557 1.207 -5.489", "H -2.802 2.205 -3.648", "H -0.426 2.681 -3.914", "H -1.299 3.064 0.506", "H -2.010 1.925 -0.679", "H -0.306 2.474 -0.862", "H -1.657 3.617 -1.167", "H 0.992 -2.274 1.066", "H 2.036 0.540 3.333", "H 4.060 1.143 3.244", "H 3.910 -0.178 4.017", "H -0.824 -3.170 0.759", "H 0.194 -4.210 0.117", "H -1.616 -1.491 1.511", "H -2.152 -2.557 2.513"]}, "run_times": ["search by a learned potential (OrbMol-v2) plus a model of solvation (31 atoms): 1,258 s on 32 vCPUs (AMD EPYC).", "convergence of saddles, with the descents to their ends, by B3LYP-D4 in C-PCM water, in PySCF, 13 runs (31 atoms): 78 to 2,202 s each on 16 vCPUs (AMD EPYC, Intel Xeon).", "relaxation of the lowest candidates by B3LYP-D4 in C-PCM water, in PySCF, 4 runs (31 atoms): 481 to 720 s each on 16 vCPUs (AMD EPYC, Intel Xeon).", "vibrations by B3LYP-D4 in C-PCM water, in PySCF, 7 runs (31 atoms): 937 to 1,375 s each on 32 vCPUs (AMD EPYC, Intel Xeon).", "def2-TZVPD single points in PySCF, in four functionals in SMD water, and in ωB97M-V also in C-PCM and a vacuum, 11 runs (31 atoms): 615 to 1,160 s each on 8 vCPUs (AMD EPYC, Intel Xeon).", "search by a learned potential (OrbMol-v2) plus a model of solvation, 3 runs (14 to 17 atoms): 100 to 428 s each on 16 vCPUs (AMD EPYC, Intel Xeon).", "relaxation of the lowest candidates by B3LYP-D4 in C-PCM water, in PySCF, 4 runs (5 to 17 atoms): 18 to 276 s each on 4 vCPUs (AMD EPYC).", "vibrations by B3LYP-D4 in C-PCM water, in PySCF, 3 runs (5 to 14 atoms): 10 to 393 s each on 4 vCPUs (AMD EPYC).", "vibrations by B3LYP-D4 in C-PCM water, in PySCF, 2 runs (17 atoms): 212 to 258 s each on 16 vCPUs (AMD EPYC).", "search by a learned potential (OrbMol-v2) plus a model of solvation, 2 runs (5 to 8 atoms): 12 to 161 s each on 4 vCPUs (AMD EPYC).", "relaxation of the lowest candidates by B3LYP-D4 in C-PCM water, in PySCF (17 atoms): 330 s on 8 vCPUs (AMD EPYC).", "def2-TZVPD single points in PySCF, in four functionals in SMD water, and in ωB97M-V also in C-PCM and a vacuum, 5 runs (5 to 17 atoms): 22 to 459 s each on 4 vCPUs (AMD EPYC)."]}